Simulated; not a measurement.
{"material": "amorphous Zn₄₉Zr₂₈Ga₁₆Sn₇ oxide", "nominal_atomic_percent": {"Ga": 6.58, "O": 58.85, "Sn": 2.88, "Zn": 20.16, "Zr": 11.52}, "how_its_cells_were_made": "The learned potential PET-MAD-S 1.6 cooled 6 melts of about 100 atoms (starting temperature 3100 to 3800 K) at 68 to 83 K/ps, with its pressure corrected to DFT's, to 45% of their starting temperature, and then to 300 K in a few ps. VASP, in r²SCAN+rVV10 without spin, then relaxed each glass's atoms and volume at 0 K. Springs kept the hot anions from pairing. So fast a quench leaves more disorder than a real glass has, and the composition may really crystallise or unmix.", "cell": "Number 5 of 6. One cell's values scatter about the glass's.", "atoms_in_the_cell": {"Ga": 6, "O": 57, "Sn": 3, "Zn": 20, "Zr": 11}, "structure": {"method": "A learned potential's quench, last relaxed in r²SCAN+rVV10 by our DFT code.", "cubic_cell_side_angstrom": 10.651, "positions_angstrom": {"Ga": [[4.66, 3.92, 7.95], [7.2, 4.42, 5.74], [5.35, 8.04, 10.05], [2.52, 4.29, 10.21], [6.29, 7.22, 4.95], [8.99, 8.96, 0.89]], "O": [[2.51, 8.47, 6.41], [1.61, 3.99, 3.73], [9.7, 3.82, 3.49], [1.37, 0.27, 7.75], [6.44, 3.66, 7.37], [2.9, 6.67, 4.36], [5.97, 5.37, 4.57], [9.79, 9.49, 2.47], [7.66, 8.04, 4.05], [7.05, 6.26, 6.55], [4.97, 8.13, 3.74], [4.11, 10.35, 7.19], [3.84, 7.71, 8.83], [4.08, 5.44, 7.09], [9.94, 4.65, 0.68], [3.84, 2.33, 7.56], [5.38, 2.89, 2.19], [1.54, 2.81, 9.6], [4.52, 8.06, 0.99], [6.03, 1.75, 9.88], [2.01, 3.92, 1.26], [8.53, 10.35, 10.37], [4.1, 5.23, 2.28], [9.63, 10.34, 6.27], [4.28, 4.17, 9.76], [0.15, 6.15, 3.93], [5.47, 8.25, 6.28], [7.94, 0.3, 4.16], [5.71, 10.47, 1.87], [7.28, 4.05, 10.18], [10.63, 1.16, 3.94], [9.17, 5.53, 8.89], [5.9, 9.69, 9.47], [1.5, 5.52, 9.35], [7.45, 5.41, 1.73], [6.37, 6.66, 9.42], [1.03, 8.32, 8.78], [7.38, 2.76, 4.83], [9.71, 7.39, 0.33], [2.6, 9.17, 2.52], [0.64, 9.3, 4.48], [5.27, 0.51, 4.88], [9.88, 7.73, 6.0], [1.14, 5.74, 6.44], [2.82, 1.32, 2.09], [1.64, 6.64, 1.47], [9.05, 4.72, 6.13], [2.56, 0.36, 4.9], [8.38, 1.89, 1.65], [0.79, 2.61, 6.27], [7.2, 0.89, 7.64], [3.27, 10.61, 10.06], [7.32, 8.1, 0.89], [8.6, 8.24, 8.31], [3.98, 3.32, 4.66], [0.54, 0.47, 0.88], [9.43, 2.41, 9.21]], "Sn": [[7.52, 2.61, 8.75], [8.85, 2.03, 3.58], [8.88, 6.52, 7.24]], "Zn": [[9.65, 1.25, 0.12], [0.82, 7.12, 10.32], [3.93, 5.19, 5.12], [2.08, 1.36, 0.14], [3.88, 10.09, 1.25], [3.87, 1.71, 5.69], [5.43, 6.87, 7.67], [10.25, 9.11, 7.73], [5.76, 1.24, 3.15], [8.32, 3.74, 1.25], [6.72, 0.19, 0.31], [5.96, 4.84, 2.7], [6.97, 0.99, 5.77], [6.32, 8.63, 2.43], [1.88, 2.2, 7.86], [10.44, 4.12, 9.47], [4.97, 0.67, 8.62], [5.59, 3.35, 0.32], [2.45, 6.4, 7.87], [7.6, 9.81, 8.51]], "Zr": [[4.09, 9.41, 5.35], [8.01, 6.22, 10.59], [3.29, 3.23, 2.76], [9.15, 9.29, 4.44], [0.24, 4.32, 5.25], [1.15, 10.53, 2.71], [0.76, 0.57, 5.83], [0.52, 5.05, 2.23], [1.17, 7.39, 5.17], [2.72, 9.43, 8.42], [3.39, 7.14, 2.39]]}}, "density": {"method": "The volume that VASP's r²SCAN+rVV10 gave after the learned potential's quench.", "known_error": "It was 4% from the measured density (root mean square) in 45 oxide glasses and dense films.", "g_per_cm3": 5.49}, "thermal_conductivity": {"method": "Calculated by the harmonic theory of Allen and Feldman, in r²SCAN+rVV10 without spin, by our plane-wave PAW DFT code. That relaxed the cell's atoms again at its volume, to 0.003 eV/Å, and found its force constants by perturbation theory, at 500 eV and Γ. They were interpolated to 4×4×4 wavevectors, with the long-ranged forces of the Born charges. A mode's diffusivity sums its couplings to the others by the heat flux, and we gave that sum's delta function a Gaussian's standard deviation of 1 meV, which is four spacings of the lower half of the modes. The modes have Bose–Einstein statistics, and the structure is frozen at every temperature. Anharmonicity, the long free paths of sound waves, any electrons' heat and a film's interfaces are left out.", "known_error": "It usually reads low, and it failed its check on films. For about 55 bulk oxide glasses at room temperature, it gave a median 0.8 of the measured value, and 0.65 to 1.1 for eight in ten. About a quarter of those were measured as diffusivities, which we multiplied by our own heat capacities. For 19 oxide and nitride films the median was 0.8 too, but that range was 0.5 to 1.6, and it predicted the changes between one laboratory's films no better than assuming none. In–Zn and In–Ga–Zn oxides read 0.45 to 0.75, and no oxide of Hf or Zr could be checked. Other temperatures are nearly unchecked, and the cold values can be much lower still, as Si₃N₄'s was at 100 K.", "at_300_k_w_per_m_k": 0.853, "along_x_y_and_z_at_300_k_w_per_m_k": [0.826, 0.884, 0.851], "by_temperature_w_per_m_k": {"100 K": 0.472, "150 K": 0.626, "200 K": 0.731, "250 K": 0.803, "300 K": 0.853, "400 K": 0.915, "500 K": 0.948, "600 K": 0.968}}, "dielectric_response": {"method": "Perturbation theory in r²SCAN+rVV10 by our DFT code, on a shifted 2×2×2 mesh, with the ions' part from the harmonic modes at Γ. One soft mode can dominate that part in a cell.", "known_error": "These weren't themselves checked against measurements. In 356 oxide cells both constants were a median 2% above those of a method in VASP, whose static constant erred by about 25% against measured oxides. That one was 1.6 to 1.8 times too high for five of nine films with much La or Zr, and only 0.4 to 0.6 of the four highest measured constants, those of Nb₂O₅, SrTa₂O₆, LaLuO₃ and a bismuth borate.", "electronic_dielectric_constant": 4.13, "static_dielectric_constant": 17.0, "mean_born_charges_e": {"Ga": 3.01, "O": -2.25, "Sn": 3.85, "Zn": 2.18, "Zr": 4.99}}, "run_times": ["r²SCAN+rVV10 relaxation, perturbation theory with a field and Allen–Feldman sums in our DFT code (97 atoms): 558 s on 16 vCPUs (AMD EPYC)."]}